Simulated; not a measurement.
{"formula": "AlBO3", "space_group": "R-3c", "property": "lattice thermal conductivity", "of": {"temperature_K": 300}, "method": {"name": "the phonons' Boltzmann equation with three-phonon, four-phonon and isotope scattering, and wave-like tunnelling between branches, on forces from r²SCAN", "program": "The DFT code, phono3py 4.13 and FourPhonon 1.3, with our own scripts for the force constants", "known_error": "In our test of r²SCAN near 300 K on 44 crystals that are bonded in three dimensions, it lay typically 13% above single crystals' measured values and 50% above polycrystals', and one in ten was off by a factor of 2."}, "notes": ["The crystal is taken as perfectly ordered, and any mixing of its elements on one kind of site, as in a solid solution, would usually lower the conductivity, and greatly if their masses differ widely.", "The conductivity is a mean over directions, for the perfect lattice as it is at 0 K, whether or not that survives to this temperature.", "The force constants were fitted to the forces in 96 randomly displaced supercells, with Born charges found by perturbation theory with r²SCAN.", "The strongest bonds set the cubic forces' share, which says little of a loosely held atom.", "The carriers' medians are weighted by the heat that each mode carries, and that of the free path needn't be the product of the other two. These medians follow whichever modes still carry the heat, so more scattering can raise them.", "Branches are counted from the lowest at each wavevector.", "The phonons' mesh has 1,089 wavevectors, and a listed mode's share of the heat is that of all its equivalent wavevectors together. The modes nearest Γ also stand for the longer waves that the mesh misses, so their shares, and those of the lowest frequencies, depend on the mesh.", "Tunnelling between branches is in the conductivity, and is left out of the shares of the heat and of the medians.", "The grains' walls are taken to scatter every phonon. The values by axis within one grain have the bulk crystal's tunnelling.", "Wavevectors q are in the reciprocal axes of the conventional cell.", "The remaining notes are on the crystal's structure and ground state.", "The gap in r²SCAN is typically 20 to 30% too narrow, by our tests."], "structure": {"cell": {"a": 4.465, "c": 13.753}, "sites": [["Al", "6b", 0, 0, 0], ["B", "6a", 0, 0, 0.25], ["O", "18e", 0.3085, 0, 0.25]], "relaxed_in": "r²SCAN", "starting_structure": "a measured one from the Crystallography Open Database"}, "values": {"conductivity_W_per_m_K": 44, "conductivity_by_axis_W_per_m_K": {"a": 45, "b": 45, "c": 42}, "isotopically_pure_conductivity_W_per_m_K": 45, "conductivity_in_100_nm_grains_W_per_m_K": 29, "conductivity_by_axis_within_one_100_nm_grain_W_per_m_K": {"a": 30, "b": 30, "c": 27}, "frequency_below_which_heat_is_carried_in_100_nm_grains_cm-1": {"50%": 250, "90%": 401}, "percent_of_heat_by_the_lowest_three_branches_in_100_nm_grains": 61, "lattice_thermal_diffusivity_mm2_per_s": 15, "isochoric_heat_capacity_MJ_per_m3_K": 2.91, "heat_carriers": {"median_free_path_nm": 37, "median_speed_km_per_s": 5.8, "median_lifetime_ps": 6.5, "percent_of_heat_capacity_that_carries_half_the_heat": 3.7}, "frequency_below_which_heat_is_carried_cm-1": {"50%": 211, "90%": 376}, "percent_of_heat_by_frequency_cm-1": {"0 to 100": 18, "100 to 150": 13, "150 to 200": 15, "200 to 250": 16, "250 to 300": 12, "300 to 350": 11, "350 to 400": 8, "400 to 450": 4, "over 450": 3}, "percent_of_heat_by_branch": {"1": 22, "2": 25, "3": 24, "4": 7, "5": 5, "6": 3, "7 to 30": 15}, "modes_that_carry_the_most_heat": [{"branch": 3, "at": "q = (1/11, 0, 0)", "equivalent_wavevectors": 6, "frequency_cm-1": 95, "speed_km_per_s": 12, "lifetime_ps": 22, "percent_of_heat": 3.4}, {"branch": 3, "at": "q = (0, 0, 1/3)", "equivalent_wavevectors": 2, "frequency_cm-1": 80, "speed_km_per_s": 9.7, "lifetime_ps": 63, "percent_of_heat": 2.6}, {"branch": 2, "at": "q = (1/11, 0, 0)", "equivalent_wavevectors": 6, "frequency_cm-1": 57, "speed_km_per_s": 7.3, "lifetime_ps": 35, "percent_of_heat": 2.1}, {"branch": 2, "at": "q = (1/11, 0, 1/3)", "equivalent_wavevectors": 6, "frequency_cm-1": 75, "speed_km_per_s": 6.7, "lifetime_ps": 45, "percent_of_heat": 2.0}, {"branch": 3, "at": "q = (0, 1/11, 1/3)", "equivalent_wavevectors": 6, "frequency_cm-1": 112, "speed_km_per_s": 10, "lifetime_ps": 17, "percent_of_heat": 1.7}, {"branch": 1, "at": "q = (0, 1/11, 1/3)", "equivalent_wavevectors": 6, "frequency_cm-1": 76, "speed_km_per_s": 6.7, "lifetime_ps": 35, "percent_of_heat": 1.6}, {"branch": 3, "at": "q = (1/11, 0, 1/3)", "equivalent_wavevectors": 6, "frequency_cm-1": 121, "speed_km_per_s": 11, "lifetime_ps": 11, "percent_of_heat": 1.3}, {"branch": 3, "at": "q = (1/11, 1/11, 1/3)", "equivalent_wavevectors": 12, "frequency_cm-1": 174, "speed_km_per_s": 11, "lifetime_ps": 6.8, "percent_of_heat": 1.3}], "heat_capacity_weighted_anharmonic_linewidth_percent_of_frequency": 0.55, "cubic_forces_at_classical_thermal_displacements_percent_of_harmonic": 11, "four_phonon_percent_of_heat_carrying_phonons_scattering": 3, "tunnelling_percent_of_conductivity": 1}, "ground_state": {"method": "r²SCAN", "program": "dft", "energy_above_hull_meV_per_atom": 2, "magnetic_order": "none"}, "notes_on_the_results": {"notes": ["The conductivity would be 4% higher without four-phonon scattering, and 1% higher in the relaxation-time approximation.", "Our own correction for the longest sound waves, which phono3py's mesh samples poorly, gives 8% of the conductivity.", "By the fitted force constants, the lowest optical mode at Γ is 322 cm⁻¹, moving the atoms mostly perpendicular to c, with 85% of its kinetic energy on O and 15% on B; and the lowest mode of the waves that double the cell, at q = (0, 0, 3/2), is 200 cm⁻¹, moving the atoms mostly perpendicular to c, with 59% of its kinetic energy on O, 28% on Al and 13% on B.", "A separate calculation of its harmonic spectrum, by frozen waves, found no imaginary mode at its own wavevectors."]}, "run_times": {"this_property": ["Drawing of randomly displaced supercells: 1 s on 4 vCPUs (AMD EPYC).", "r²SCAN single point, 98 runs: from 7 s (30 atoms, 12 k-points) to 19 s (50 atoms, 12 k-points) on 4 vCPUs (AMD EPYC), summing to 21 min.", "r²SCAN single point, 2 runs (50 atoms, 16 k-points): 8 to 10 s each on 16 vCPUs (AMD EPYC).", "r²SCAN DFPT permittivity and Born charges with their ground state (10 atoms, 100 k-points, further k-points of its own for the field's response): 4 s on 4 vCPUs (AMD EPYC 9R45).", "phono3py and FourPhonon, phonon Boltzmann transport with three-phonon scattering and randomly sampled four-phonon processes, after a fit of force constants to given forces (10 atoms, 1,089 three-phonon q-points): 4.3 min on 16 vCPUs (AMD EPYC).", "Together these used 2.6 vCPU-hours."]}}